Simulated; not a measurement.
{"formula": "FeCl6", "space_group": "P-1", "property": "refractive index and optical absorption", "method": {"name": "r²SCAN+U+rVV10 by independent particles, moved to HSE06's gap, without excitons, local fields, phonons or spin–orbit coupling", "program": "dft", "known_error": "We have no test on magnets, and in our tests on 54 other crystals with direct gaps over 1.2 eV, it missed the refractive index measured below the gap by 3% on average."}, "notes": ["Those differ slightly, which adds to the error of any difference between the runs, and can by itself fail a check.", "HSE06 can hold up moments and open a false gap in a compound that is really a metal, as many with one d electron or a mixed valence are.", "The onsets share the error of HSE06's gap. In our tests on 44 magnetic insulators of 3d metals, HSE06 missed the measured gap, mostly an edge of absorption, by 0.7 eV on average, and was usually too wide.", "The remaining notes are on the crystal's structure and ground state.", "DFT overbinds the Cl₃⁻ ion. In our test of the free ion, Cl⁻ and Cl₂ bind by 1.07 eV in CCSD(T), but by 1.50 in r²SCAN and 1.29 in HSE06. So a crystal that holds it can seem more stable than it is, by about that difference for each ion. In our tests on three salts of Br₃⁻ and I₃⁻, which are measured from the solid halogens, r²SCAN and HSE06 differed by under 0.1 eV, against 0.6 to 0.7 for those of F₃⁻.", "A non-collinear magnetic order, of which none was calculated, may be lower.", "In our tests on five chlorides and bromides, the gap in r²SCAN with a U was up to 1.5 eV too narrow.", "r²SCAN+U+rVV10 can choose the wrong magnetic order, or give one to a crystal that really has none."], "caution": "Some of these results are doubtful; see the notes after them.", "structure": {"cell": {"a": 3.516, "b": 6.52, "c": 7.922, "alpha": 87.21, "beta": 77.89, "gamma": 75.05}, "sites": [["Fe", "1a", 0, 0, 0], ["Cl", "2i", 0.0709, 0.3763, 0.5858], ["Cl", "2i", 0.1446, 0.0026, 0.698], ["Cl", "2i", 0.3684, 0.2628, 0.0104]], "relaxed_in": "r²SCAN+U+rVV10 (U = 2.5 eV on Fe)", "starting_structure": "a calculated one, made by putting other elements into a structure from the Materials Project or the Crystallography Open Database and relaxing it with the learned potential PET-OMat"}, "values": {"refractive_index_at_long_wavelengths": 2.56, "electronic_permittivity": 7.15, "refractive_index_at_589_nm": 2.57, "refractive_index_at_589_nm_by_polarisation": {"at 42° from a": 1.94, "at 38° from c": 2.0, "at 30° from b": 3.73}, "birefringence_at_long_wavelengths": 1.687, "birefringence_at_589_nm": 1.787, "abbe_number": null, "onset_of_direct_absorption_at_1_per_μm_eV": 1.17, "onset_above_band_gap_eV": 0.1, "onset_of_direct_absorption_at_10_per_μm_eV": 1.47, "direct_absorption_at_589_nm_per_μm": 16, "efficiency_of_an_ideal_solar_cell_0.5_μm_thick_by_direct_absorption_percent": 29.6}, "ground_state": {"method": "r²SCAN+U+rVV10", "program": "dft", "energy_above_hull_meV_per_atom": 91, "magnetic_order": "antiferromagnetic"}, "notes_on_the_results": {"notes": ["Every transition is moved up by 0.71 eV, which makes the least direct gap 1.15 eV, as in HSE06. The band gap in HSE06 is 1.07 eV, and without phonons nothing is absorbed between the two.", "The transition across r²SCAN+U+rVV10's least direct gap is forbidden or nearly so: its Kane energy 2|p|²/m is under 0.01 eV. The first transition at that point whose mean Kane energy is 1 eV or more lies 2.94 eV higher.", "Some polarisation reaches 1 per μm at 1.16 eV, and at 1.30 eV all of them do, a spread of 0.14 eV. The first polarisation lies at 39° from c and the last at 43° from c, 82° apart.", "Up to 8 eV, the mean ε₂, smoothed by 0.1 eV, has peaks of 7.9 at 1.6 eV, 6.3 at 2.6 eV, 6.0 at 4.1 eV and 4.5 at 5.1 eV.", "Light of 589 nm lies above the direct gap, so the index there is the real part of a complex one, which we haven't tested and which can change fast with the wavelength. The mean index rises by 0.1158 from 656 to 486 nm, for an Abbe number of 13.5, which doesn't count, since the crystal absorbs at or near those wavelengths.", "The mean indices, the absorption, its onsets and the efficiency are from n and k averaged over the three principal polarisations, whose permittivities are the eigenvalues of the complex tensor. The electronic permittivity is the mean of those eigenvalues in the static limit, and so needn't be the mean index squared. At 589 nm the three polarisations have indices of 1.94, 2.03 and 3.74, and coefficients 4πk/λ of 2.1, 1.7 and 45 per μm. The principal polarisations aren't all linear here, so their indices differ from those of linear ones, which give the birefringence. The onsets that are given for single polarisations are for linear ones, which needn't be these. Where the polarisations differ much, a real film or powder can be far from their mean, depending on its grains' size and orientation.", "Sunlight (AM1.5G) offers 44.9 mA/cm² above the band gap of 1.07 eV, of which a film 500 nm thick on a mirror, with no reflection at its front, absorbs 41.4 by direct transitions. With only the radiative loss of a perfect absorber with that gap, a film's efficiency would be 29.6%. That is as uncertain as the absorption near the edge.", "The shift exceeds the gap that it corrects, so the strength of the absorption near the edge is uncertain. Where that absorption is strong, the index is uncertain too, even at long wavelengths. In a magnet one shift for all transitions is crude, and those within an ion's own shell, which colour many such crystals, are missing. Local fields would lower the index and the absorption most for light polarised perpendicular to its chains.", "The remaining notes are on the crystal's structure and ground state.", "The crystal's relaxation began in space group C2/c with 14 atoms in the primitive cell, and didn't keep that symmetry."]}, "run_times": {"this_property": ["HSE06 single point with band energies (14 atoms, 20 k-points, bands at 8 k-points, spin-polarised): 56 s on 16 vCPUs (Intel Xeon).", "PBEsol+U single point (14 atoms, 8 k-points, spin-polarised): 18 s on 4 vCPUs (Intel Xeon).", "PBEsol+U single point, 5 runs (14 atoms, 8 k-points, spin-polarised): 8 to 11 s each on 16 vCPUs (Intel Xeon), summing to 47 s.", "PBEsol+U search for the lowest filling of the orbitals (14 atoms, 8 k-points, spin-polarised, light settings): 21 s on 4 vCPUs (Intel Xeon).", "HSE06 single point with band energies (14 atoms, 20 k-points, bands at 8 k-points, spin-polarised): 4.3 min on 16 vCPUs (Intel Xeon).", "r²SCAN+U+rVV10 single point with independent-particle optics, 2 runs (14 atoms, 108 k-points, spin-polarised): 41 s (1 k-point for the optics, 28 empty bands) and 22 min (73 empty bands, k·p interpolation between the k-points) on 16 vCPUs (Intel Xeon).", "Together these used 7.7 vCPU-hours."]}}